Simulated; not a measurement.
{"formula": "RbMgFeF6", "space_group": "Imma", "property": "relaxed structure and formation energy", "method": {"name": "r²SCAN+U (U = 2.5 eV on Fe)", "program": "dft", "known_error": "On oxides and halides with a U in our tests, it missed measured formation enthalpies by 0.03 eV per atom and volumes by 1% on average. Its competing phases and elements may have used any of our builds. Put on one zero, their energies agreed within 0.13 meV per atom in nine of ten, but about one magnetic run in fifty ended in another state."}, "notes": ["The hull is built from a list of measured and predicted phases of these elements, in the same method. Most of those were relaxed by a learned potential and then loosely by DFT, which in a few left the potential's cell as it was.", "The energies of the metals with a U, and of O₂, F₂ and Cl₂, each have a shift that is fitted to measured formation enthalpies.", "In our tests on fluorides of Cr and Co, the method favoured the metal's higher valence by about 0.2 eV per metal atom, which bears on the energy above the hull.", "A label such as F1 counts that element's sites, in the structure's order.", "The formation energy is relative to bcc Rb, hcp Mg, Fe's fitted energy and F₂'s fitted energy.", "Our list of phases has no other structure of this formula, so none was compared.", "In our tests on five chlorides and bromides, the gap in r²SCAN with a U was up to 1.5 eV too narrow. We have tested no fluoride, whose gap may be several eV too narrow.", "r²SCAN+U can choose the wrong magnetic order, or give one to a crystal that really has none."], "values": {"formation_energy_eV_per_atom": -3.17, "energy_above_hull_meV_per_atom": 4, "band_gap_eV": 3.8, "gap_is_direct": true, "least_direct_gap_eV": 3.8, "density_g_per_cm3": 3.41, "volume_Å3_per_atom": 15.14, "magnetic_order": "antiferromagnetic", "kind_of_order_is_decided_in_this_method": true, "net_moment_μB_per_formula_unit": 0.0, "dimensions_of_bonding": 3, "is_polar": false, "nearest_neighbours_Å": {"Fe–F": 1.92, "Mg–F": 1.93, "Rb–F": 2.89}, "neighbours": {"Rb": "10 F at 2.89 to 3.47 Å [2 more F at 3.61 Å]", "Mg": "6 F (2 at 1.93 and 4 at 1.99 Å) [MgF₆ octahedron]", "Fe": "6 F (4 at 1.92 and 2 at 1.96 Å) [FeF₆ octahedron]", "F1": "2 Mg at 1.93 Å (137° apart) and 1 Rb at 2.89 Å", "F2": "2 Fe at 1.96 Å (139° apart) and 1 Rb at 3.45 Å", "F3": "1 Fe at 1.92 Å, 1 Mg at 1.99 Å and 2 Rb at 3.15 and 3.47 Å"}, "shortest_distances_of_other_pairs_Å": {"Mg–Mg": 3.59, "Mg–Fe": 3.64, "Fe–Fe": 3.68}, "lowest_mixture_of_other_formulas": [{"formula": "RbFeF4", "space_group": "Pbcm", "share_of_atoms": 0.667, "formation_energy_eV_per_atom": -2.836, "structure_is_from": "the Materials Project"}, {"formula": "MgF2", "space_group": "P4_2/mnm", "share_of_atoms": 0.333, "formation_energy_eV_per_atom": -3.849, "structure_is_from": "the Materials Project"}], "energy_above_that_mixture_meV_per_atom": 4}, "structure": {"cell": {"a": 7.189, "b": 7.351, "c": 10.316}, "sites": [["Rb", "4e", 0, 0.25, 0.5983], ["Mg", "4c", 0.25, 0.25, 0.25], ["Fe", "4a", 0, 0, 0], ["F", "4e", 0, 0.25, 0.3184], ["F", "4e", 0, 0.25, 0.9327], ["F", "16j", 0.1933, 0.0549, 0.1218]], "relaxed_in": "r²SCAN+U (U = 2.5 eV on Fe)", "before_relaxation": {"source": "a guess, made by putting other elements into a known structure and scaling its cell", "space_group": "Imma", "cell": {"a": 7.377, "b": 7.472, "c": 10.51}, "sites": [["Rb", "4e", 0, 0.25, 0.6208], ["Mg", "4c", 0.25, 0.25, 0.25], ["Fe", "4a", 0, 0, 0], ["F", "4e", 0, 0.25, 0.3164], ["F", "4e", 0, 0.25, 0.9327], ["F", "16j", 0.1886, 0.0557, 0.1224]]}}, "notes_on_the_results": {"notes": ["DFT reaches this structure both by itself and after a learned potential has taken the relaxation's first steps. No distortion of lower symmetry was looked for, except any that an order of spins or orbitals brings, so the crystal may be unstable against one.", "Through its 6 F, Mg shares corners with 2 Mg (Mg–F–Mg 137°) and 4 Fe. Through its 6 F, Fe shares corners with 4 Mg and 2 Fe (Fe–F–Fe 139°). That count leaves out Rb.", "Occupations of the d shells' natural orbitals, out of 1 for each spin, with U = 2.5 eV on Fe: Fe, majority 0.99 × 5 and minority 0.21, 0.19, 0.08 × 2, 0.07.", "The band gap is direct, at the zone-boundary point k = (0.5, 0.5, 0). The conduction bands are as low at the zone-boundary point k = (0, 0.5, 0.5), to within 0.01 eV. Here k is in the reciprocal axes of the conventional cell."]}, "run_times": {"relaxation_and_ground_state": ["The learned potential PET-OMat, first guess at the structure, which DFT may not use (18 atoms): 13 s on 4 vCPUs (AMD EPYC).", "r²SCAN+U single point, 9 runs (spin-polarised): from 17 s (18 atoms, 3×3×3 k-mesh, light settings) to 40 s (36 atoms, 16 k-points, light settings) on 4 vCPUs (Intel Xeon), summing to 3.8 min.", "r²SCAN+U single point, 8 runs (spin-polarised): from 8 s (18 atoms, 144 k-points) to 21 s (72 atoms, 8 k-points, light settings) on 16 vCPUs, summing to 2.0 min.", "r²SCAN+U relaxation, 3 runs (18 atoms, spin-polarised, 5 steps): from 12 s (45 k-points) to 15 s (3×3×3 k-mesh) on 16 vCPUs (Intel Xeon), summing to 40 s.", "r²SCAN+U single point (18 atoms, 3×3×3 k-mesh, light settings): 30 s on 4 vCPUs (Intel Xeon).", "r²SCAN+U single point with band energies, 2 runs (18 atoms, 144 k-points, spin-polarised): 28 s (bands at 37 k-points) and 34 s (bands at 81 k-points) on 16 vCPUs (Intel Xeon).", "Together these used 77 vCPU-minutes."]}}